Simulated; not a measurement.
{"conductor": "MoSi2 (C11b)", "boundary": "(112)[1-10] symmetric tilt boundary", "disorientation_deg": 60, "guest": "W in place of Si", "series": ["The resistance that guests add to the (112)[1-10] symmetric tilt boundary of MoSi2 (C11b)", "The resistance that W adds to conductors' grain boundaries"], "method": "Landauer transmission at zero bias between two semi-infinite perfect crystals, from plane-wave PAW DFT in our DFT code, in r²SCAN, PBEsol and LAK (the meta-GGA of Lebeda, Aschebrock and Kümmel), all on one structure. The junction's potential comes from a slab of 428 atoms, with about 25 Å or more of each crystal, k-points that span 38 Å or more, a Gaussian smearing of 0.1 eV and no search for lower electronic states. Each crystal's potential comes from a bulk run of its own. The plane waves fade out smoothly around 450 eV in r²SCAN, 330 eV in PBEsol and 570 eV in LAK. The conductance per area, G, is averaged over the electrons' energies at 300 K, with the atoms at rest, and is summed over 789 inequivalent k-points in r²SCAN, which the program refined. With G₁ and G₂ the perfect crystals' ballistic conductances, the specific resistance is 1/G − (1/G₁ + 1/G₂)/2, a formula that takes the arriving electrons' directions to be randomised. 1 fΩ m² is 10⁻¹⁵ Ω m². Those sizes and methods are of the cell with 1.22 guests per nm². The clean boundary has the same cutoffs, in its own repeat.", "structure_found_by": "The clean boundary is flat, ordered and at 0 K. 1,605 trials on interatomic potentials, ranked by the learned potential PET-MAD, proposed its forms, at the crystal's own composition. r²SCAN relaxed the best in a periodic bicrystal, whose boundaries are about 14 Å apart, and this is the lowest that ended soundly, or the simplest that ties with it. It was then set between two perfect crystals at r²SCAN's lattice, which were held at the offset of that bicrystal's grains, and r²SCAN relaxed the 21 Å between them again, in a slab with about 7 Å or more of each. At 1.22 guests per nm², a learned potential proposed the guest's sites, r²SCAN relaxed 4 of them, and the lowest sound one was taken. Every cell was relaxed as a bicrystal with guests at one of its two boundaries, whose grains could part and slide, and then between perfect crystals as the clean one was. The guests are an ordered array, and not a random one. The dilute guest had no moment over 0.1 μB, so no cell has spin.", "tests": "On 15 ordered grain boundaries in 11 conductors, 25 Å of each crystal in the slab changed the resistance by at most 0.5%. Relaxing a region about 10 Å thicker around each of those boundaries changed its resistance by at most 2%. As a second code, SIESTA with TBtrans repeated 200 of our smaller ordered boundaries in PBEsol, on the same structures and by the same formula. Of those, 95 had a guest, and 183 were drawn at random. It gave no result on 2 more. Our DFT code's whole resistance differed from SIESTA's by a median 1.3%, and by at most 20%. In seven null tests, in which the guest was the host's own atom in a shaken supercell, the resistance came within 1.5% of the clean boundary's, and our margin for a real change is twice that. Without the refined run, what the guests add in the main method moved by a median 0.2% of the clean boundary's resistance, and by at most 3%, in 51 cells of 19 cases. A null test at copper's coherent twin was then 3.6% off, so without that run the margin is 7% at a boundary that reflects under a tenth. None of those 51 cells was of this crystal.", "lab_check": "We found no usable measurement of what a known amount of an impurity adds to a boundary's resistance. On elemental metals' clean boundaries this method missed its lab check, as in earlier studies, since real polycrystals resisted up to several times as much.", "the_dilute_site": {"about": "In r²SCAN, PBEsol and RPBE, on r²SCAN's structures, scaled to each method's lattice, at a fixed length and at 0 K. A negative energy favours the boundary over the guest's lowest such site in the bulk. This crystal's defects settle slowly with the cell, but for Si sites at this twin the errors of the bulk's cell and of the boundary's mostly cancel. In 20 tests, twice the area moved such an energy by about 0.04 eV on average (3 to 6% of the mean size), and by 0.2 eV at most. The lab check above isn't of these energies.", "sort": "in place of Si", "distance_from_the_boundary's_plane_A": 0.0}, "by_coverage": [{"guests_per_nm2": 1.22, "guests'_spacing_along_their_rows_and_between_those_A": [9.1, 9.1], "doubts": ["Some of these results are doubtful; see the notes after them."], "results": {"r²SCAN": {"specific_resistance_fOhm_m2": 9.87, "conductance_per_fOhm_m2": 0.0569, "perfect_crystal's_ballistic_conductance_per_fOhm_m2": 0.13, "percent_of_channels_reflected": 56.2, "program's_estimate_of_the_k_sum's_error_in_the_conductance_percent": 1.0}, "PBEsol": {"specific_resistance_fOhm_m2": 8.65, "conductance_per_fOhm_m2": 0.0642, "perfect_crystal's_ballistic_conductance_per_fOhm_m2": 0.144, "percent_of_channels_reflected": 55.5, "program's_estimate_of_the_k_sum's_error_in_the_conductance_percent": 1.0}, "LAK": {"specific_resistance_fOhm_m2": 11.4, "conductance_per_fOhm_m2": 0.05008, "perfect_crystal's_ballistic_conductance_per_fOhm_m2": 0.116, "percent_of_channels_reflected": 57.0, "program's_estimate_of_the_k_sum's_error_in_the_conductance_percent": 1.0}}, "clean_boundary's_specific_resistance_fOhm_m2": {"r²SCAN": 14.8, "PBEsol": 13.7, "LAK": 16.4}, "added_resistance_fOhm_m2": {"r²SCAN": -5.0, "PBEsol": -5.1, "LAK": -5.0}, "added_as_percent_of_the_clean": {"r²SCAN": -34, "PBEsol": -37, "LAK": -31}, "agreement": "All 3 methods with a value have it lower the resistance, by 31% to 37%.", "in_r²SCAN": {"guest's_neighbours_within_1.25_times_its_shortest_bonds_A": {"Si": [2.41, 2.65, 2.65, 2.65, 2.65], "Mo": [2.6, 2.6]}, "widening_over_the_clean_boundary_A": 0.02, "grains'_slide_from_the_start_A": 0.0, "largest_change_in_a_distance_under_3.5_A_from_the_start_A": 0.02, "guest's_Bader_charge_e": 0.29}, "notes_on_the_results": {"doubts": ["In r²SCAN and PBEsol and LAK this cell or the clean one lacks the second, refined self-consistent run, so their difference is less sure.", "That matters more in this crystal. ", "In the transmission's longer slab r²SCAN leaves a force of 0.11 eV/Å on a relaxed atom.", "In r²SCAN, PBEsol and LAK: a crystal has few channels. "]}}], "the_boundary": {"about": "In r²SCAN, for the clean boundary in the periodic bicrystal. A bond joins unlike atoms within 3.28 Å. An atom is disturbed if its neighbours lie, as a root mean square, over a tenth of the shortest bond from their places in either grain.", "lattice_constants_A": [3.202, 3.202, 7.818], "energy_J_m2": 1.623, "excess_volume_A3_per_A2": 0.39, "repeat's_area_A2": 20.5, "the_boundary's_plane_is": "a mirror", "disturbed_atoms_per_nm2": 34.2, "net_bonds_missing_per_nm2": 9.8, "shortest_distances_A": {"bicrystal": {"Mo–Mo": 3.16, "Mo–Si": 2.44, "Si–Si": 2.26}, "bulk": {"Mo–Mo": 3.2, "Mo–Si": 2.6, "Si–Si": 2.58}}}, "structure_at_1.22_guests_per_nm2": {"guest's_place_among_the_atoms_between_counted_from_0": 63, "repeat_in_the_plane_A": [[9.056, 0.0, 0.0], [4.528, 9.0347, 0.0]], "lower_crystal": {"fills_the_heights_below_A": 3.788, "vectors_A": [[0.0, 4.5174, 0.0], [-4.528, 0.0, 0.0], [2.264, 1.1347, 1.9591]], "atoms_A": [["Mo", 3.394, 3.949, 6.07], ["Si", 3.394, 1.681, 7.384], ["Si", 3.394, -0.548, 8.675]]}, "atoms_between_A": [["Mo", 10.186, 2.812, 4.111], ["Mo", 5.658, 2.813, 4.111], ["Mo", 10.186, 7.33, 4.111], ["Mo", 5.658, 7.33, 4.112], ["Si", 3.394, 6.213, 4.752], ["Si", 7.922, 6.213, 4.752], ["Si", 7.923, 1.696, 4.753], ["Si", 3.393, 1.696, 4.753], ["Si", 1.13, 0.544, 5.43], ["Si", 5.658, 0.542, 5.418], ["Si", 10.186, 5.059, 5.418], ["Si", 5.658, 5.06, 5.421], ["Mo", 3.393, 3.945, 6.072], ["Mo", 7.922, 3.945, 6.072], ["Mo", 12.45, 8.463, 6.073], ["Mo", 7.921, 8.463, 6.073], ["Si", 5.658, 7.346, 6.71], ["Si", 10.186, 7.346, 6.715], ["Si", 10.186, 2.828, 6.713], ["Si", 5.658, 2.827, 6.713], ["Si", 3.395, 1.673, 7.392], ["Si", 7.921, 1.673, 7.392], ["Si", 7.922, 6.198, 7.395], ["Si", 3.394, 6.198, 7.395], ["Mo", 5.658, 5.074, 8.012], ["Mo", 5.658, 0.559, 8.014], ["Mo", 10.186, 5.076, 8.014], ["Mo", 1.13, 0.56, 8.032], ["Si", 3.399, 3.963, 8.68], ["Si", 7.917, 3.964, 8.68], ["Si", 7.916, 8.483, 8.692], ["Si", 12.455, 8.483, 8.692], ["Si", 10.186, 2.787, 9.319], ["Si", 5.658, 7.34, 9.323], ["Si", 10.186, 7.328, 9.354], ["Si", 5.658, 2.812, 9.361], ["Mo", 7.921, 6.217, 10.001], ["Mo", 3.394, 6.217, 10.001], ["Mo", 3.386, 1.694, 10.011], ["Mo", 7.929, 1.694, 10.011], ["Si", 10.185, 5.082, 10.539], ["Si", 5.657, 0.547, 10.541], ["Si", 5.658, 5.09, 10.564], ["Si", 1.13, 0.568, 10.701], ["Si", 3.4, 3.958, 11.34], ["Si", 7.915, 3.958, 11.34], ["Si", 7.907, 8.471, 11.352], ["Si", 12.463, 8.471, 11.352], ["Mo", 5.657, 7.27, 11.875], ["Mo", 5.657, 2.811, 11.883], ["Mo", 10.185, 7.336, 11.897], ["Mo", 10.185, 2.866, 11.896], ["Si", 3.367, 1.727, 12.701], ["Si", 7.947, 1.727, 12.701], ["Si", 7.953, 6.27, 12.754], ["Si", 3.362, 6.27, 12.754], ["Si", 5.657, 0.505, 12.954], ["Si", 5.658, 4.988, 12.974], ["Si", 10.185, 5.037, 12.974], ["Mo", 3.348, 4.002, 14.111], ["Mo", 7.967, 4.002, 14.111], ["Mo", 8.05, 8.487, 14.111], ["Mo", 12.321, 8.487, 14.111], ["W", 1.129, 1.51, 14.111], ["Si", 5.657, 8.139, 14.112], ["Si", 10.186, 5.037, 15.248], ["Si", 5.657, 4.988, 15.248], ["Si", 5.657, 0.505, 15.268], ["Si", 7.953, 6.27, 15.468], ["Si", 3.362, 6.27, 15.468], ["Si", 3.367, 1.726, 15.521], ["Si", 7.948, 1.727, 15.521], ["Mo", 10.186, 2.866, 16.326], ["Mo", 10.186, 7.336, 16.325], ["Mo", 5.658, 2.81, 16.339], ["Mo", 5.658, 7.269, 16.348], ["Si", 7.908, 8.471, 16.87], ["Si", 12.464, 8.471, 16.87], ["Si", 3.4, 3.958, 16.882], ["Si", 7.915, 3.958, 16.882], ["Si", 1.13, 0.568, 17.521], ["Si", 5.658, 5.089, 17.659], ["Si", 5.658, 0.546, 17.681], ["Si", 10.186, 5.082, 17.683], ["Mo", 3.386, 1.694, 18.211], ["Mo", 7.929, 1.694, 18.211], ["Mo", 7.921, 6.217, 18.222], ["Mo", 3.394, 6.217, 18.222], ["Si", 5.658, 2.812, 18.861], ["Si", 10.186, 7.328, 18.869], ["Si", 5.658, 7.34, 18.9], ["Si", 10.186, 2.787, 18.903], ["Si", 7.917, 8.483, 19.53], ["Si", 12.455, 8.483, 19.53], ["Si", 3.399, 3.963, 19.542], ["Si", 7.917, 3.963, 19.542], ["Mo", 1.13, 0.559, 20.191], ["Mo", 5.658, 0.559, 20.208], ["Mo", 10.186, 5.076, 20.209], ["Mo", 5.658, 5.074, 20.211], ["Si", 7.922, 6.197, 20.828], ["Si", 3.394, 6.197, 20.828], ["Si", 3.395, 1.673, 20.83], ["Si", 7.921, 1.673, 20.83], ["Si", 5.658, 7.346, 21.512], ["Si", 10.186, 7.346, 21.508], ["Si", 5.658, 2.827, 21.509], ["Si", 10.186, 2.828, 21.509], ["Mo", 3.394, 3.945, 22.15], ["Mo", 7.923, 3.945, 22.15], ["Mo", 7.922, 8.463, 22.15], ["Mo", 12.451, 8.463, 22.15], ["Si", 1.13, 0.544, 22.792], ["Si", 5.658, 0.542, 22.804], ["Si", 5.658, 5.059, 22.802], ["Si", 10.186, 5.059, 22.804], ["Si", 3.394, 6.213, 23.47], ["Si", 7.922, 6.213, 23.47], ["Si", 3.394, 1.696, 23.47], ["Si", 7.923, 1.696, 23.47], ["Mo", 10.186, 2.812, 24.111], ["Mo", 5.658, 2.813, 24.112], ["Mo", 5.658, 7.33, 24.111], ["Mo", 10.186, 7.33, 24.111]], "upper_crystal": {"fills_the_heights_above_A": 24.434, "vectors_A": [[0.0, -4.5174, 0.0], [4.528, 0.0, 0.0], [-2.264, -1.1347, 1.9591]], "atoms_A": [["Mo", 3.394, -2.816, 18.234], ["Si", 3.394, -0.548, 19.548], ["Si", 3.394, 1.681, 20.839]]}}, "run_times": ["r²SCAN relaxation between two leads, in our DFT code (53 atoms): 12 s on one H200.", "r²SCAN relaxation of a bicrystal and its third vector, in our DFT code (168 atoms): 497 s on 32 vCPUs (Intel Xeon).", "r²SCAN relaxation of a bicrystal and its third vector, in our DFT code (168 atoms): 9 s on one H200.", "r²SCAN relaxation between two leads, in our DFT code (212 atoms): 749 s on 32 vCPUs (Intel Xeon).", "r²SCAN transmission in our DFT code (428 atoms): 1,493 s on one H100.", "PBEsol transmission in our DFT code (428 atoms): 754 s on one H100.", "LAK transmission in our DFT code (428 atoms): 1,578 s on one H100.", "r²SCAN transmission in our DFT code (107 atoms): 742 s on 32 vCPUs (Intel Xeon).", "PBEsol transmission in our DFT code (107 atoms): 212 s on 32 vCPUs (AMD EPYC).", "LAK transmission in our DFT code (107 atoms): 1,507 s on 32 vCPUs (Intel Xeon)."]}